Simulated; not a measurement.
{"formula": "CsLaSnI6", "space_group": "P312", "property": "band gap", "method": {"name": "HSE06, without phonons or spin–orbit coupling, but for the values that name the coupling", "program": "dft", "known_error": "In our tests on 31 oxides and halides of Zn, Cd, Ga, In, Ge, Sn or Sb, HSE06's gap was nearly always narrower than the measured one, by 0.55 eV on average."}, "notes": ["HSE06's band edges were sought on its k-mesh, at points where the ground state's bands lie at or near their edges, and where its own levels pointed to a narrower gap. So a place that symmetry doesn't fix is usually taken from those bands, and is only rough.", "The change that spin–orbit coupling makes to the gap is from HSE06 made self-consistent with it.", "Coordinates of k are in the reciprocal axes of the conventional cell."], "structure": {"cell": {"a": 8.246, "c": 7.785}, "sites": [["Cs", "1a", 0, 0, 0], ["La", "1d", "1/3", "2/3", 0.5], ["Sn", "1f", "2/3", "1/3", 0.5], ["I", "6l", -0.0007, 0.3846, 0.2604]], "relaxed_in": "r²SCAN+rVV10", "starting_structure": "a calculated one from the Alexandria database"}, "values": {"band_gap_eV": 3.43, "gap_type": "indirect, but nearly direct", "valence_top_at": "near k = (0.67, −0.33, 0.33)", "conduction_bottom_at": "near k = (0.67, −0.33, 0.24)", "least_direct_gap_eV": 3.44, "least_direct_gap_at": "near k = (0.67, −0.33, 0.3)", "band_gap_with_spin_orbit_eV": 3.19, "least_direct_gap_with_spin_orbit_eV": 3.2}, "ground_state": {"method": "r²SCAN+rVV10", "program": "dft", "energy_above_hull_meV_per_atom": 66, "band_gap_eV": 2.87, "band_gap_with_spin_orbit_eV": 2.71, "magnetic_order": "none"}, "notes_on_the_results": {"notes": ["At their nearest, the two edges' k-points lie 0.07 Å⁻¹ apart."]}, "run_times": {"this_property": ["HSE06 single point with band energies, 2 runs (9 atoms): 25 s (3×3×3 k-mesh, bands at 5 k-points) and 40 s (12 k-points, bands at 3 k-points) on 16 vCPUs.", "HSE06+SOC single point with band energies (9 atoms, 12 k-points, bands at 3 k-points): 4.1 min on 32 vCPUs (Intel Xeon).", "Together these used 2.5 vCPU-hours."]}}